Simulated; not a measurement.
{"material": "amorphous B₀.₈Y₀.₂O₁.₅ on 4H-SiC", "family": "amorphous insulators on GaN and silicon carbide", "design": {"channel": "4H-SiC", "host": "B", "guest": "Y", "share": 0.2, "nitrogen": 0}, "what": "one periodic stack of amorphous B₀.₈Y₀.₂O₁.₅ and 4H-SiC(0001), with two interfaces", "formula": "Y9B37C120H24O81Si120", "method": "Quenched from the melt with the learned potential PET-MAD, and partly relaxed in r²SCAN with the channel's inner planes held. The barriers use this stack's line-up, HSE06 edges for the channel, and dielectric-dependent PBE0 edges for the vibrating glass. The channel is two mirrored halves, whose backs are capped with hydrogen and face each other across a gap.", "check_against_measurements": {"summary": "Barriers for holes were compared with 18 photoemission values from three groups, mostly of simple oxides on GaN. A change of insulator within one group's values was 0.63 eV off, against 1.03 eV for predicting no change, but among the metal oxides alone it was hardly better than predicting no change. Barriers for electrons failed the same check (1.6 eV off, no better than no change), and oxynitrides, the interface's own dipole and the other properties are unchecked.", "properties": {"barrier for holes": {"bar": "missed, with an error in a change of 0.63 eV, where 0.5 was allowed and predicting no change gives 1.03", "least_change_taken_as_resolved": "0.65 eV"}}, "failed": {"barrier for electrons": "an error in a change of 1.63 eV, against a bar of 0.50 and 1.60 for predicting no change"}}, "known_limit": "Against 12 measured cases on GaN and SiC, ten of this method's conduction edges were within about 0.8 eV, as often high as low. MgO's was about 3 eV too low, and that of an oxide of Al and Ti 1.5 eV too high. So a change in the barrier for electrons between insulators was no better than predicting none.", "caveats": ["By our own rule, a cell is partly crystallised if its cations' strongest Bragg peak is over half a perfect crystal's. Glassy ones have 0.15 to 0.4 of it, and some lie between.", "The hybrid's gaps of these glasses can miss those of real films by about 2 eV either way. Silica's is 9.9 eV against a measured 8.9 (Afanas'ev and Stesmans, 2000), and MgO's barriers on GaN are 2.3 eV for holes and 0.1 for electrons, against a measured 1.2 and 2.8 (Supardan and colleagues, 2019)."], "quench_ps": 13.8, "partly_crystallised": false, "strongest_bragg_peak_of_the_cations": 0.254, "barriers_ev": {"electrons": 2.938, "holes": 2.359}, "r2scan_gap_at_one_k_point_ev": 1.794, "largest_force_left_ev_angstrom": 0.314, "structure_from_learned_potential": {"lattice_angstrom": [[9.228, 5.328, 0.0], [-9.228, 5.328, 0.0], [0.0, 0.0, 47.441]], "sites_fractional": [["Si", 0.9965, 0.4959, 0.5764], ["Si", 0.1697, 0.8365, 0.5758], ["Si", 0.9988, 0.9948, 0.5778], ["Si", 0.1685, 0.3368, 0.5766], ["Si", 0.3274, 0.6602, 0.5772], ["Si", 0.3374, 0.1713, 0.5762], ["Si", 0.4915, 0.5027, 0.5773], ["Si", 0.6648, 0.8337, 0.5778], ["Si", 0.4927, 0.9963, 0.5776], ["Si", 0.6575, 0.3328, 0.577], ["Si", 0.8341, 0.6695, 0.5765], ["Si", 0.8334, 0.1732, 0.578], ["C", 0.1632, 0.6652, 0.5645], ["C", 0.3335, 0.003, 0.5629], ["C", 0.1649, 0.1649, 0.5657], ["C", 0.3301, 0.5006, 0.5619], ["C", 0.4959, 0.8311, 0.5651], ["C", 0.4978, 0.3388, 0.5631], ["C", 0.6646, 0.6669, 0.5647], ["C", 0.8334, 0.003, 0.5657], ["C", 0.6621, 0.1653, 0.5654], ["C", 0.8294, 0.4984, 0.5651], ["C", 0.0012, 0.8329, 0.5632], ["C", 0.9994, 0.3326, 0.5634], ["Si", 0.1661, 0.666, 0.5245], ["Si", 0.3337, 0.0008, 0.5239], ["Si", 0.1661, 0.1661, 0.5249], ["Si", 0.333, 0.5003, 0.5236], ["Si", 0.4992, 0.8327, 0.5249], ["Si", 0.4997, 0.3347, 0.524], ["Si", 0.6658, 0.6665, 0.5247], ["Si", 0.8335, 0.0008, 0.5251], ["Si", 0.6655, 0.166, 0.5249], ["Si", 0.8323, 0.4996, 0.5246], ["Si", 0.0004, 0.8335, 0.524], ["Si", 0.0001, 0.3331, 0.5242], ["C", 0.1667, 0.5, 0.5114], ["C", 0.3333, 0.8333, 0.5114], ["C", 0.1667, 1.0, 0.5114], ["C", 0.3333, 0.3333, 0.5114], ["C", 0.5, 0.6667, 0.5114], ["C", 0.5, 0.1667, 0.5114], ["C", 0.6667, 0.5, 0.5114], ["C", 0.8333, 0.8333, 0.5114], ["C", 0.6667, 1.0, 0.5114], ["C", 0.8333, 0.3333, 0.5114], ["C", 0.0, 0.6667, 0.5114], ["C", 0.0, 0.1667, 0.5114], ["Si", 0.1667, 0.5, 0.4715], ["Si", 0.3333, 0.8333, 0.4715], ["Si", 0.1667, 1.0, 0.4715], ["Si", 0.3333, 0.3333, 0.4715], ["Si", 0.5, 0.6667, 0.4715], ["Si", 0.5, 0.1667, 0.4715], ["Si", 0.6667, 0.5, 0.4715], ["Si", 0.8333, 0.8333, 0.4715], ["Si", 0.6667, 1.0, 0.4715], ["Si", 0.8333, 0.3333, 0.4715], ["Si", 0.0, 0.6667, 0.4715], ["Si", 0.0, 0.1667, 0.4715], ["C", 0.1667, 0.6667, 0.4582], ["C", 0.3333, 0.0, 0.4582], ["C", 0.1667, 0.1667, 0.4582], ["C", 0.3333, 0.5, 0.4582], ["C", 0.5, 0.8333, 0.4582], ["C", 0.5, 0.3333, 0.4582], ["C", 0.6667, 0.6667, 0.4582], ["C", 0.8333, 0.0, 0.4582], ["C", 0.6667, 0.1667, 0.4582], ["C", 0.8333, 0.5, 0.4582], ["C", 0.0, 0.8333, 0.4582], ["C", 0.0, 0.3333, 0.4582], ["Si", 0.1667, 0.6667, 0.4184], ["Si", 0.3333, 0.0, 0.4184], ["Si", 0.1667, 0.1667, 0.4184], ["Si", 0.3333, 0.5, 0.4184], ["Si", 0.5, 0.8333, 0.4184], ["Si", 0.5, 0.3333, 0.4184], ["Si", 0.6667, 0.6667, 0.4184], ["Si", 0.8333, 0.0, 0.4184], ["Si", 0.6667, 0.1667, 0.4184], ["Si", 0.8333, 0.5, 0.4184], ["Si", 0.0, 0.8333, 0.4184], ["Si", 0.0, 0.3333, 0.4184], ["C", 1.0, 0.5, 0.4053], ["C", 0.1667, 0.8333, 0.4053], ["C", 0.0, 0.0, 0.4053], ["C", 0.1667, 0.3333, 0.4053], ["C", 0.3333, 0.6667, 0.4053], ["C", 0.3333, 0.1667, 0.4053], ["C", 0.5, 0.5, 0.4053], ["C", 0.6667, 0.8333, 0.4053], ["C", 0.5, 1.0, 0.4053], ["C", 0.6667, 0.3333, 0.4053], ["C", 0.8333, 0.6667, 0.4053], ["C", 0.8333, 0.1667, 0.4053], ["Si", 1.0, 0.5, 0.3654], ["Si", 0.1667, 0.8333, 0.3654], ["Si", 0.0, 0.0, 0.3654], ["Si", 0.1667, 0.3333, 0.3654], ["Si", 0.3333, 0.6667, 0.3654], ["Si", 0.3333, 0.1667, 0.3654], ["Si", 0.5, 0.5, 0.3654], ["Si", 0.6667, 0.8333, 0.3654], ["Si", 0.5, 1.0, 0.3654], ["Si", 0.6667, 0.3333, 0.3654], ["Si", 0.8333, 0.6667, 0.3654], ["Si", 0.8333, 0.1667, 0.3654], ["C", 0.1667, 0.6667, 0.3521], ["C", 0.3333, 0.0, 0.3521], ["C", 0.1667, 0.1667, 0.3521], ["C", 0.3333, 0.5, 0.3521], ["C", 0.5, 0.8333, 0.3521], ["C", 0.5, 0.3333, 0.3521], ["C", 0.6667, 0.6667, 0.3521], ["C", 0.8333, 0.0, 0.3521], ["C", 0.6667, 0.1667, 0.3521], ["C", 0.8333, 0.5, 0.3521], ["C", 0.0, 0.8333, 0.3521], ["C", 0.0, 0.3333, 0.3521], ["H", 0.1667, 0.6667, 0.3295], ["H", 0.3333, 0.0, 0.3295], ["H", 0.1667, 0.1667, 0.3295], ["H", 0.3333, 0.5, 0.3295], ["H", 0.5, 0.8333, 0.3295], ["H", 0.5, 0.3333, 0.3295], ["H", 0.6667, 0.6667, 0.3295], ["H", 0.8333, 0.0, 0.3295], ["H", 0.6667, 0.1667, 0.3295], ["H", 0.8333, 0.5, 0.3295], ["H", 0.0, 0.8333, 0.3295], ["H", 0.0, 0.3333, 0.3295], ["Si", 0.9969, 0.4956, 0.9991], ["Si", 0.1602, 0.8312, 0.9997], ["Si", 0.9963, 0.0018, 0.0014], ["Si", 0.1723, 0.3339, 0.9993], ["Si", 0.3327, 0.6676, 0.9988], ["Si", 0.3312, 0.1689, 0.9996], ["Si", 0.4944, 0.494, 0.9985], ["Si", 0.668, 0.8364, 0.9998], ["Si", 0.4998, 0.0044, 0.9997], ["Si", 0.6641, 0.329, 0.0015], ["Si", 0.837, 0.6691, 0.9994], ["Si", 0.8334, 0.1639, 0.0016], ["C", 0.1635, 0.6654, 0.0124], ["C", 0.3299, 0.9994, 0.0119], ["C", 0.1655, 0.1664, 0.0134], ["C", 0.3339, 0.5014, 0.0133], ["C", 0.4999, 0.8359, 0.0118], ["C", 0.4992, 0.3318, 0.0136], ["C", 0.6647, 0.6646, 0.0106], ["C", 0.8311, 0.9987, 0.0155], ["C", 0.6674, 0.1657, 0.0141], ["C", 0.8315, 0.4988, 0.0125], ["C", 0.9982, 0.8352, 0.0138], ["C", 0.0023, 0.332, 0.0124], ["Si", 0.166, 0.6662, 0.0526], ["Si", 0.3325, 0.9999, 0.0526], ["Si", 0.1665, 0.1669, 0.0532], ["Si", 0.3334, 0.5003, 0.0528], ["Si", 0.5001, 0.8339, 0.0525], ["Si", 0.4997, 0.3332, 0.0531], ["Si", 0.666, 0.6661, 0.0522], ["Si", 0.8328, 0.9997, 0.0541], ["Si", 0.6667, 0.1661, 0.0536], ["Si", 0.8332, 0.5, 0.0529], ["Si", 0.9997, 0.8337, 0.0533], ["Si", 0.0012, 0.3334, 0.0528], ["C", 0.1667, 0.5, 0.0662], ["C", 0.3333, 0.8333, 0.0662], ["C", 0.1667, 1.0, 0.0662], ["C", 0.3333, 0.3333, 0.0662], ["C", 0.5, 0.6667, 0.0662], ["C", 0.5, 0.1667, 0.0662], ["C", 0.6667, 0.5, 0.0662], ["C", 0.8333, 0.8333, 0.0662], ["C", 0.6667, 1.0, 0.0662], ["C", 0.8333, 0.3333, 0.0662], ["C", 0.0, 0.6667, 0.0662], ["C", 0.0, 0.1667, 0.0662], ["Si", 0.1667, 0.5, 0.1061], ["Si", 0.3333, 0.8333, 0.1061], ["Si", 0.1667, 1.0, 0.1061], ["Si", 0.3333, 0.3333, 0.1061], ["Si", 0.5, 0.6667, 0.1061], ["Si", 0.5, 0.1667, 0.1061], ["Si", 0.6667, 0.5, 0.1061], ["Si", 0.8333, 0.8333, 0.1061], ["Si", 0.6667, 1.0, 0.1061], ["Si", 0.8333, 0.3333, 0.1061], ["Si", 0.0, 0.6667, 0.1061], ["Si", 0.0, 0.1667, 0.1061], ["C", 0.1667, 0.6667, 0.1194], ["C", 0.3333, 0.0, 0.1194], ["C", 0.1667, 0.1667, 0.1194], ["C", 0.3333, 0.5, 0.1194], ["C", 0.5, 0.8333, 0.1194], ["C", 0.5, 0.3333, 0.1194], ["C", 0.6667, 0.6667, 0.1194], ["C", 0.8333, 0.0, 0.1194], ["C", 0.6667, 0.1667, 0.1194], ["C", 0.8333, 0.5, 0.1194], ["C", 0.0, 0.8333, 0.1194], ["C", 0.0, 0.3333, 0.1194], ["Si", 0.1667, 0.6667, 0.1592], ["Si", 0.3333, 0.0, 0.1592], ["Si", 0.1667, 0.1667, 0.1592], ["Si", 0.3333, 0.5, 0.1592], ["Si", 0.5, 0.8333, 0.1592], ["Si", 0.5, 0.3333, 0.1592], ["Si", 0.6667, 0.6667, 0.1592], ["Si", 0.8333, 0.0, 0.1592], ["Si", 0.6667, 0.1667, 0.1592], ["Si", 0.8333, 0.5, 0.1592], ["Si", 0.0, 0.8333, 0.1592], ["Si", 0.0, 0.3333, 0.1592], ["C", 1.0, 0.5, 0.1724], ["C", 0.1667, 0.8333, 0.1724], ["C", 0.0, 0.0, 0.1724], ["C", 0.1667, 0.3333, 0.1724], ["C", 0.3333, 0.6667, 0.1724], ["C", 0.3333, 0.1667, 0.1724], ["C", 0.5, 0.5, 0.1724], ["C", 0.6667, 0.8333, 0.1724], ["C", 0.5, 1.0, 0.1724], ["C", 0.6667, 0.3333, 0.1724], ["C", 0.8333, 0.6667, 0.1724], ["C", 0.8333, 0.1667, 0.1724], ["Si", 1.0, 0.5, 0.2123], ["Si", 0.1667, 0.8333, 0.2123], ["Si", 0.0, 0.0, 0.2123], ["Si", 0.1667, 0.3333, 0.2123], ["Si", 0.3333, 0.6667, 0.2123], ["Si", 0.3333, 0.1667, 0.2123], ["Si", 0.5, 0.5, 0.2123], ["Si", 0.6667, 0.8333, 0.2123], ["Si", 0.5, 1.0, 0.2123], ["Si", 0.6667, 0.3333, 0.2123], ["Si", 0.8333, 0.6667, 0.2123], ["Si", 0.8333, 0.1667, 0.2123], ["C", 0.1667, 0.6667, 0.2256], ["C", 0.3333, 0.0, 0.2256], ["C", 0.1667, 0.1667, 0.2256], ["C", 0.3333, 0.5, 0.2256], ["C", 0.5, 0.8333, 0.2256], ["C", 0.5, 0.3333, 0.2256], ["C", 0.6667, 0.6667, 0.2256], ["C", 0.8333, 0.0, 0.2256], ["C", 0.6667, 0.1667, 0.2256], ["C", 0.8333, 0.5, 0.2256], ["C", 0.0, 0.8333, 0.2256], ["C", 0.0, 0.3333, 0.2256], ["H", 0.1667, 0.6667, 0.2481], ["H", 0.3333, 0.0, 0.2481], ["H", 0.1667, 0.1667, 0.2481], ["H", 0.3333, 0.5, 0.2481], ["H", 0.5, 0.8333, 0.2481], ["H", 0.5, 0.3333, 0.2481], ["H", 0.6667, 0.6667, 0.2481], ["H", 0.8333, 0.0, 0.2481], ["H", 0.6667, 0.1667, 0.2481], ["H", 0.8333, 0.5, 0.2481], ["H", 0.0, 0.8333, 0.2481], ["H", 0.0, 0.3333, 0.2481], ["O", 0.9842, 0.4728, 0.6111], ["O", 0.3757, 0.134, 0.7384], ["O", 0.8076, 0.924, 0.7097], ["O", 0.7885, 0.6002, 0.8274], ["O", 0.1979, 0.4042, 0.8998], ["B", 0.4964, 0.2679, 0.6249], ["O", 0.9041, 0.3611, 0.654], ["O", 0.4606, 0.982, 0.6123], ["O", 0.2844, 0.733, 0.6814], ["O", 0.2196, 0.9469, 0.8996], ["O", 0.3394, 0.3171, 0.9236], ["B", 0.896, 0.7175, 0.7281], ["O", 0.1975, 0.8515, 0.61], ["O", 0.1068, 0.296, 0.7901], ["B", 0.4805, 0.0587, 0.8423], ["O", 0.1415, 0.6205, 0.777], ["B", 0.8874, 0.825, 0.6237], ["B", 0.9827, 0.6896, 0.6832], ["B", 0.2594, 0.3166, 0.9002], ["O", 0.1711, 0.7109, 0.8237], ["B", 0.321, 0.4957, 0.6208], ["O", 0.7476, 0.0952, 0.6895], ["O", 0.9434, 0.5226, 0.8059], ["O", 0.067, 0.3455, 0.695], ["O", 0.8003, 0.7473, 0.7405], ["O", 0.6567, 0.3013, 0.9666], ["O", 0.5927, 0.0315, 0.8373], ["O", 0.7034, 0.315, 0.7442], ["B", 0.3304, 0.4049, 0.6679], ["B", 0.3241, 0.9425, 0.6247], ["O", 0.673, 0.8628, 0.8293], ["O", 0.9387, 0.6289, 0.74], ["Y", 0.1266, 0.5771, 0.6534], ["B", 0.436, 0.4735, 0.8495], ["O", 0.213, 0.2628, 0.6714], ["Y", 0.1375, 0.9847, 0.6779], ["B", 0.8329, 0.0379, 0.6931], ["O", 0.1922, 0.6859, 0.73], ["O", 0.6812, 0.4401, 0.6833], ["B", 0.2434, 0.1324, 0.7396], ["O", 0.9907, 0.435, 0.7322], ["O", 0.4565, 0.5037, 0.6111], ["O", 0.1917, 0.3633, 0.6104], ["B", 0.0868, 0.8411, 0.9017], ["Y", 0.1105, 0.2371, 0.8338], ["O", 0.8687, 0.6847, 0.9652], ["O", 0.4615, 0.45, 0.6793], ["O", 0.7039, 0.4293, 0.7905], ["O", 0.1318, 0.8259, 0.9652], ["Y", 0.3935, 0.157, 0.8952], ["B", 0.8137, 0.9319, 0.8423], ["B", 0.5688, 0.1671, 0.9519], ["B", 0.4902, 0.7964, 0.7412], ["B", 0.0828, 0.2364, 0.6826], ["O", 0.9477, 0.7712, 0.7007], ["B", 0.5664, 0.8941, 0.831], ["O", 0.8313, 0.1348, 0.9667], ["O", 0.8159, 0.5073, 0.8938], ["O", 0.6297, 0.3271, 0.6114], ["B", 0.7415, 0.8295, 0.7312], ["O", 0.1541, 0.3414, 0.7403], ["O", 0.3102, 0.6264, 0.6115], ["B", 0.1555, 0.2743, 0.7667], ["O", 0.3298, 0.6682, 0.9651], ["O", 0.0364, 0.7394, 0.6579], ["O", 0.3423, 0.9545, 0.8324], ["B", 0.2986, 0.7914, 0.7084], ["O", 0.705, 0.8753, 0.9655], ["O", 0.8156, 0.8261, 0.6474], ["O", 0.487, 0.2822, 0.6527], ["O", 0.988, 0.9593, 0.6122], ["B", 0.3387, 0.3285, 0.9545], ["B", 0.8173, 0.5246, 0.8099], ["B", 0.2443, 0.6832, 0.7581], ["O", 0.0144, 0.7341, 0.8804], ["O", 0.9854, 0.4755, 0.965], ["B", 0.8342, 0.0052, 0.964], ["O", 0.2452, 0.2326, 0.878], ["Y", 0.765, 0.6613, 0.868], ["O", 0.6001, 0.8327, 0.6586], ["O", 0.3224, 0.9791, 0.6513], ["O", 0.1532, 0.0798, 0.7173], ["B", 0.9999, 0.7772, 0.9519], ["O", 0.4662, 0.4603, 0.9647], ["O", 0.3311, 0.1961, 0.9656], ["O", 0.3668, 0.1846, 0.6104], ["O", 0.4971, 0.1726, 0.8568], ["O", 0.84, 0.2079, 0.6122], ["O", 0.3474, 0.4222, 0.8297], ["Y", 0.1727, 0.5113, 0.9379], ["O", 0.9712, 0.0985, 0.6791], ["B", 0.5516, 0.3946, 0.6726], ["O", 0.4511, 0.8389, 0.7172], ["B", 0.3141, 0.8171, 0.8272], ["O", 0.3875, 0.7358, 0.762], ["B", 0.9626, 0.602, 0.8945], ["O", 0.9288, 0.0304, 0.8282], ["O", 0.9922, 0.8083, 0.9246], ["B", 0.0742, 0.3748, 0.7243], ["Y", 0.8222, 0.3709, 0.928], ["O", 0.2183, 0.1884, 0.7633], ["O", 0.5274, 0.1324, 0.7011], ["O", 0.5798, 0.1872, 0.9239], ["O", 0.9928, 0.5743, 0.6946], ["B", 0.7077, 0.3726, 0.7671], ["B", 0.9001, 0.3387, 0.6265], ["O", 0.8186, 0.8763, 0.8678], ["B", 0.0874, 0.619, 0.8035], ["O", 0.6207, 0.8079, 0.745], ["B", 0.6897, 0.8293, 0.6403], ["O", 0.2017, 0.3379, 0.9645], ["O", 0.0139, 0.3166, 0.8633], ["Y", 0.5035, 0.9496, 0.673], ["O", 0.4231, 0.785, 0.8259], ["O", 0.5252, 0.523, 0.8697], ["O", 0.6686, 0.8375, 0.6115], ["O", 0.9648, 0.0068, 0.9669], ["O", 0.9556, 0.2917, 0.9134], ["O", 0.3047, 0.4965, 0.6515], ["B", 0.0413, 0.3295, 0.8902], ["O", 0.8479, 0.6955, 0.6106], ["B", 0.4055, 0.0706, 0.7167], ["B", 0.0225, 0.5792, 0.7254], ["Y", 0.7695, 0.3133, 0.6992], ["O", 0.0485, 0.5755, 0.9111], ["O", 0.5054, 0.0368, 0.9655], ["O", 0.2916, 0.9284, 0.7073]]}, "structure_after_r2scan": {"lattice_angstrom": [[9.228, 5.328, 0.0], [-9.228, 5.328, 0.0], [0.0, 0.0, 47.441]], "sites_fractional": [["Si", 0.9985, 0.497, 0.5768], ["Si", 0.1714, 0.8363, 0.5766], ["Si", 0.9995, 0.9952, 0.5782], ["Si", 0.1703, 0.3369, 0.5772], ["Si", 0.3294, 0.6604, 0.5778], ["Si", 0.3382, 0.1703, 0.5768], ["Si", 0.4936, 0.5022, 0.5775], ["Si", 0.6662, 0.8337, 0.5782], ["Si", 0.4949, 0.9964, 0.5777], ["Si", 0.6591, 0.3328, 0.5775], ["Si", 0.836, 0.6699, 0.5771], ["Si", 0.836, 0.1743, 0.5786], ["C", 0.1651, 0.6658, 0.565], ["C", 0.3344, 0.0024, 0.5633], ["C", 0.1661, 0.1651, 0.5661], ["C", 0.3318, 0.5007, 0.5623], ["C", 0.4976, 0.8309, 0.5654], ["C", 0.4988, 0.3379, 0.5635], ["C", 0.6664, 0.667, 0.565], ["C", 0.8343, 0.0035, 0.566], ["C", 0.6642, 0.1658, 0.5657], ["C", 0.8309, 0.4988, 0.5655], ["C", 0.0031, 0.8334, 0.5636], ["C", 0.0016, 0.3336, 0.5638], ["Si", 0.1664, 0.6661, 0.5247], ["Si", 0.3335, 0.0006, 0.5241], ["Si", 0.1663, 0.1661, 0.5251], ["Si", 0.3332, 0.5003, 0.5238], ["Si", 0.4993, 0.8324, 0.525], ["Si", 0.4997, 0.3345, 0.5242], ["Si", 0.6661, 0.6663, 0.5249], ["Si", 0.8337, 0.0011, 0.5253], ["Si", 0.6659, 0.166, 0.5251], ["Si", 0.8324, 0.4997, 0.5248], ["Si", 0.0009, 0.8335, 0.5243], ["Si", 0.0005, 0.3332, 0.5244], ["C", 0.1667, 0.5, 0.5114], ["C", 0.3333, 0.8333, 0.5114], ["C", 0.1667, 1.0, 0.5114], ["C", 0.3333, 0.3333, 0.5114], ["C", 0.5, 0.6667, 0.5114], ["C", 0.5, 0.1667, 0.5114], ["C", 0.6667, 0.5, 0.5114], ["C", 0.8333, 0.8333, 0.5114], ["C", 0.6667, 1.0, 0.5114], ["C", 0.8333, 0.3333, 0.5114], ["C", 0.0, 0.6667, 0.5114], ["C", 0.0, 0.1667, 0.5114], ["Si", 0.1667, 0.5, 0.4715], ["Si", 0.3333, 0.8333, 0.4715], ["Si", 0.1667, 1.0, 0.4715], ["Si", 0.3333, 0.3333, 0.4715], ["Si", 0.5, 0.6667, 0.4715], ["Si", 0.5, 0.1667, 0.4715], ["Si", 0.6667, 0.5, 0.4715], ["Si", 0.8333, 0.8333, 0.4715], ["Si", 0.6667, 1.0, 0.4715], ["Si", 0.8333, 0.3333, 0.4715], ["Si", 0.0, 0.6667, 0.4715], ["Si", 0.0, 0.1667, 0.4715], ["C", 0.1667, 0.6667, 0.4582], ["C", 0.3333, 0.0, 0.4582], ["C", 0.1667, 0.1667, 0.4582], ["C", 0.3333, 0.5, 0.4582], ["C", 0.5, 0.8333, 0.4582], ["C", 0.5, 0.3333, 0.4582], ["C", 0.6667, 0.6667, 0.4582], ["C", 0.8333, 0.0, 0.4582], ["C", 0.6667, 0.1667, 0.4582], ["C", 0.8333, 0.5, 0.4582], ["C", 0.0, 0.8333, 0.4582], ["C", 0.0, 0.3333, 0.4582], ["Si", 0.1667, 0.6667, 0.4184], ["Si", 0.3333, 0.0, 0.4184], ["Si", 0.1667, 0.1667, 0.4184], ["Si", 0.3333, 0.5, 0.4184], ["Si", 0.5, 0.8333, 0.4184], ["Si", 0.5, 0.3333, 0.4184], ["Si", 0.6667, 0.6667, 0.4184], ["Si", 0.8333, 0.0, 0.4184], ["Si", 0.6667, 0.1667, 0.4184], ["Si", 0.8333, 0.5, 0.4184], ["Si", 0.0, 0.8333, 0.4184], ["Si", 0.0, 0.3333, 0.4184], ["C", 1.0, 0.5, 0.4053], ["C", 0.1667, 0.8333, 0.4053], ["C", 0.0, 0.0, 0.4053], ["C", 0.1667, 0.3333, 0.4053], ["C", 0.3333, 0.6667, 0.4053], ["C", 0.3333, 0.1667, 0.4053], ["C", 0.5, 0.5, 0.4053], ["C", 0.6667, 0.8333, 0.4053], ["C", 0.5, 1.0, 0.4053], ["C", 0.6667, 0.3333, 0.4053], ["C", 0.8333, 0.6667, 0.4053], ["C", 0.8333, 0.1667, 0.4053], ["Si", 1.0, 0.5, 0.3654], ["Si", 0.1667, 0.8333, 0.3654], ["Si", 0.0, 0.0, 0.3654], ["Si", 0.1667, 0.3333, 0.3654], ["Si", 0.3333, 0.6667, 0.3654], ["Si", 0.3333, 0.1667, 0.3654], ["Si", 0.5, 0.5, 0.3654], ["Si", 0.6667, 0.8333, 0.3654], ["Si", 0.5, 1.0, 0.3654], ["Si", 0.6667, 0.3333, 0.3654], ["Si", 0.8333, 0.6667, 0.3654], ["Si", 0.8333, 0.1667, 0.3654], ["C", 0.1667, 0.6667, 0.3521], ["C", 0.3333, 0.0, 0.3521], ["C", 0.1667, 0.1667, 0.3521], ["C", 0.3333, 0.5, 0.3521], ["C", 0.5, 0.8333, 0.3521], ["C", 0.5, 0.3333, 0.3521], ["C", 0.6667, 0.6667, 0.3521], ["C", 0.8333, 0.0, 0.3521], ["C", 0.6667, 0.1667, 0.3521], ["C", 0.8333, 0.5, 0.3521], ["C", 0.0, 0.8333, 0.3521], ["C", 0.0, 0.3333, 0.3521], ["H", 0.1667, 0.6667, 0.3295], ["H", 0.3333, 0.0, 0.3295], ["H", 0.1667, 0.1667, 0.3295], ["H", 0.3333, 0.5, 0.3295], ["H", 0.5, 0.8333, 0.3295], ["H", 0.5, 0.3333, 0.3295], ["H", 0.6667, 0.6667, 0.3295], ["H", 0.8333, 0.0, 0.3295], ["H", 0.6667, 0.1667, 0.3295], ["H", 0.8333, 0.5, 0.3295], ["H", 0.0, 0.8333, 0.3295], ["H", 0.0, 0.3333, 0.3295], ["Si", 0.9978, 0.4955, 0.9993], ["Si", 0.1609, 0.8313, 0.9997], ["Si", 0.9971, 0.0015, 0.0015], ["Si", 0.173, 0.3332, 0.9996], ["Si", 0.3337, 0.6677, 0.9992], ["Si", 0.3322, 0.1686, 1.0], ["Si", 0.4955, 0.4941, 0.9989], ["Si", 0.6681, 0.8361, 0.9998], ["Si", 0.5006, 0.0049, 0.9998], ["Si", 0.6654, 0.3296, 0.0017], ["Si", 0.838, 0.6692, 0.9993], ["Si", 0.834, 0.164, 0.0015], ["C", 0.1642, 0.6656, 0.0125], ["C", 0.3305, 0.999, 0.012], ["C", 0.1659, 0.1657, 0.0136], ["C", 0.3346, 0.5014, 0.0135], ["C", 0.5007, 0.8363, 0.012], ["C", 0.5005, 0.332, 0.0139], ["C", 0.6657, 0.6648, 0.0106], ["C", 0.8317, 0.9987, 0.0156], ["C", 0.6684, 0.1661, 0.0143], ["C", 0.8325, 0.4994, 0.0125], ["C", 0.9988, 0.8352, 0.0139], ["C", 0.0029, 0.3319, 0.0125], ["Si", 0.166, 0.6662, 0.0525], ["Si", 0.3324, 0.9996, 0.0525], ["Si", 0.1664, 0.1665, 0.0531], ["Si", 0.3334, 0.5001, 0.0528], ["Si", 0.5003, 0.8341, 0.0524], ["Si", 0.4999, 0.3332, 0.0532], ["Si", 0.6662, 0.666, 0.0521], ["Si", 0.8329, 0.9997, 0.054], ["Si", 0.6669, 0.1661, 0.0535], ["Si", 0.8333, 0.5001, 0.0527], ["Si", 0.9997, 0.8338, 0.0532], ["Si", 0.0012, 0.3332, 0.0527], ["C", 0.1667, 0.5, 0.0662], ["C", 0.3333, 0.8333, 0.0662], ["C", 0.1667, 1.0, 0.0662], ["C", 0.3333, 0.3333, 0.0662], ["C", 0.5, 0.6667, 0.0662], ["C", 0.5, 0.1667, 0.0662], ["C", 0.6667, 0.5, 0.0662], ["C", 0.8333, 0.8333, 0.0662], ["C", 0.6667, 1.0, 0.0662], ["C", 0.8333, 0.3333, 0.0662], ["C", 0.0, 0.6667, 0.0662], ["C", 0.0, 0.1667, 0.0662], ["Si", 0.1667, 0.5, 0.1061], ["Si", 0.3333, 0.8333, 0.1061], ["Si", 0.1667, 1.0, 0.1061], ["Si", 0.3333, 0.3333, 0.1061], ["Si", 0.5, 0.6667, 0.1061], ["Si", 0.5, 0.1667, 0.1061], ["Si", 0.6667, 0.5, 0.1061], ["Si", 0.8333, 0.8333, 0.1061], ["Si", 0.6667, 1.0, 0.1061], ["Si", 0.8333, 0.3333, 0.1061], ["Si", 0.0, 0.6667, 0.1061], ["Si", 0.0, 0.1667, 0.1061], ["C", 0.1667, 0.6667, 0.1194], ["C", 0.3333, 0.0, 0.1194], ["C", 0.1667, 0.1667, 0.1194], ["C", 0.3333, 0.5, 0.1194], ["C", 0.5, 0.8333, 0.1194], ["C", 0.5, 0.3333, 0.1194], ["C", 0.6667, 0.6667, 0.1194], ["C", 0.8333, 0.0, 0.1194], ["C", 0.6667, 0.1667, 0.1194], ["C", 0.8333, 0.5, 0.1194], ["C", 0.0, 0.8333, 0.1194], ["C", 0.0, 0.3333, 0.1194], ["Si", 0.1667, 0.6667, 0.1592], ["Si", 0.3333, 0.0, 0.1592], ["Si", 0.1667, 0.1667, 0.1592], ["Si", 0.3333, 0.5, 0.1592], ["Si", 0.5, 0.8333, 0.1592], ["Si", 0.5, 0.3333, 0.1592], ["Si", 0.6667, 0.6667, 0.1592], ["Si", 0.8333, 0.0, 0.1592], ["Si", 0.6667, 0.1667, 0.1592], ["Si", 0.8333, 0.5, 0.1592], ["Si", 0.0, 0.8333, 0.1592], ["Si", 0.0, 0.3333, 0.1592], ["C", 1.0, 0.5, 0.1724], ["C", 0.1667, 0.8333, 0.1724], ["C", 0.0, 0.0, 0.1724], ["C", 0.1667, 0.3333, 0.1724], ["C", 0.3333, 0.6667, 0.1724], ["C", 0.3333, 0.1667, 0.1724], ["C", 0.5, 0.5, 0.1724], ["C", 0.6667, 0.8333, 0.1724], ["C", 0.5, 1.0, 0.1724], ["C", 0.6667, 0.3333, 0.1724], ["C", 0.8333, 0.6667, 0.1724], ["C", 0.8333, 0.1667, 0.1724], ["Si", 1.0, 0.5, 0.2123], ["Si", 0.1667, 0.8333, 0.2123], ["Si", 0.0, 0.0, 0.2123], ["Si", 0.1667, 0.3333, 0.2123], ["Si", 0.3333, 0.6667, 0.2123], ["Si", 0.3333, 0.1667, 0.2123], ["Si", 0.5, 0.5, 0.2123], ["Si", 0.6667, 0.8333, 0.2123], ["Si", 0.5, 1.0, 0.2123], ["Si", 0.6667, 0.3333, 0.2123], ["Si", 0.8333, 0.6667, 0.2123], ["Si", 0.8333, 0.1667, 0.2123], ["C", 0.1667, 0.6667, 0.2256], ["C", 0.3333, 0.0, 0.2256], ["C", 0.1667, 0.1667, 0.2256], ["C", 0.3333, 0.5, 0.2256], ["C", 0.5, 0.8333, 0.2256], ["C", 0.5, 0.3333, 0.2256], ["C", 0.6667, 0.6667, 0.2256], ["C", 0.8333, 0.0, 0.2256], ["C", 0.6667, 0.1667, 0.2256], ["C", 0.8333, 0.5, 0.2256], ["C", 0.0, 0.8333, 0.2256], ["C", 0.0, 0.3333, 0.2256], ["H", 0.1667, 0.6667, 0.2481], ["H", 0.3333, 0.0, 0.2481], ["H", 0.1667, 0.1667, 0.2481], ["H", 0.3333, 0.5, 0.2481], ["H", 0.5, 0.8333, 0.2481], ["H", 0.5, 0.3333, 0.2481], ["H", 0.6667, 0.6667, 0.2481], ["H", 0.8333, 0.0, 0.2481], ["H", 0.6667, 0.1667, 0.2481], ["H", 0.8333, 0.5, 0.2481], ["H", 0.0, 0.8333, 0.2481], ["H", 0.0, 0.3333, 0.2481], ["O", 0.9914, 0.4779, 0.6117], ["O", 0.4155, 0.1417, 0.7408], ["O", 0.8202, 0.9196, 0.7141], ["O", 0.8253, 0.5946, 0.8246], ["O", 0.1948, 0.3919, 0.9019], ["B", 0.4982, 0.2641, 0.6254], ["O", 0.935, 0.3666, 0.6548], ["O", 0.4655, 0.9824, 0.6124], ["O", 0.293, 0.7241, 0.6861], ["O", 0.2274, 0.9564, 0.9018], ["O", 0.3471, 0.316, 0.9239], ["B", 0.9124, 0.7142, 0.7337], ["O", 0.2014, 0.8495, 0.6112], ["O", 0.1433, 0.3142, 0.79], ["B", 0.5024, 0.0109, 0.8474], ["O", 0.1698, 0.6847, 0.7841], ["B", 0.8886, 0.8263, 0.624], ["B", 0.9985, 0.6842, 0.6889], ["B", 0.2683, 0.3161, 0.9006], ["O", 0.2149, 0.6437, 0.8315], ["B", 0.3258, 0.4938, 0.6215], ["O", 0.7612, 0.0791, 0.6885], ["O", 0.9831, 0.5058, 0.8109], ["O", 0.0525, 0.3228, 0.702], ["O", 0.8148, 0.7441, 0.7453], ["O", 0.6611, 0.3043, 0.9668], ["O", 0.6219, 0.9905, 0.8456], ["O", 0.7494, 0.2984, 0.7439], ["B", 0.3444, 0.4113, 0.6699], ["B", 0.3311, 0.9388, 0.6254], ["O", 0.7202, 0.8345, 0.8401], ["O", 0.9513, 0.6227, 0.7455], ["Y", 0.1485, 0.5928, 0.6532], ["B", 0.4698, 0.4579, 0.8473], ["O", 0.2274, 0.277, 0.6777], ["Y", 0.1593, 0.9819, 0.6825], ["B", 0.8476, 0.0265, 0.6953], ["O", 0.2123, 0.7076, 0.7354], ["O", 0.6933, 0.4286, 0.6832], ["B", 0.2857, 0.1453, 0.7426], ["O", 0.0415, 0.456, 0.7405], ["O", 0.4597, 0.5017, 0.6115], ["O", 0.1949, 0.3636, 0.6111], ["B", 0.0959, 0.8455, 0.9018], ["Y", 0.1352, 0.2512, 0.8341], ["O", 0.8705, 0.6848, 0.965], ["O", 0.4805, 0.4545, 0.6789], ["O", 0.7491, 0.4026, 0.7914], ["O", 0.1326, 0.8271, 0.9654], ["Y", 0.4061, 0.1566, 0.8938], ["B", 0.8748, 0.9435, 0.8455], ["B", 0.5737, 0.1704, 0.9521], ["B", 0.5075, 0.7996, 0.7458], ["B", 0.0919, 0.233, 0.688], ["O", 0.972, 0.7717, 0.7068], ["B", 0.6054, 0.8563, 0.841], ["O", 0.8326, 0.1343, 0.9668], ["O", 0.8318, 0.5143, 0.8916], ["O", 0.6314, 0.3262, 0.612], ["B", 0.7554, 0.8255, 0.7358], ["O", 0.2012, 0.356, 0.7409], ["O", 0.3139, 0.6268, 0.6124], ["B", 0.2011, 0.293, 0.7677], ["O", 0.3324, 0.6677, 0.9656], ["O", 0.0469, 0.734, 0.6632], ["O", 0.3694, 0.8949, 0.8379], ["B", 0.3174, 0.7915, 0.7125], ["O", 0.7052, 0.8751, 0.9657], ["O", 0.8157, 0.8237, 0.648], ["O", 0.49, 0.2755, 0.6534], ["O", 0.9871, 0.9607, 0.6126], ["B", 0.3434, 0.3274, 0.9547], ["B", 0.857, 0.51, 0.8102], ["B", 0.2657, 0.7164, 0.7638], ["O", 0.0396, 0.7385, 0.88], ["O", 0.9878, 0.4751, 0.9651], ["B", 0.8347, 0.0044, 0.9638], ["O", 0.2662, 0.244, 0.8772], ["Y", 0.7979, 0.6733, 0.8639], ["O", 0.589, 0.8075, 0.659], ["O", 0.3308, 0.9651, 0.653], ["O", 0.1909, 0.0871, 0.7209], ["B", 0.002, 0.7768, 0.9515], ["O", 0.4683, 0.4601, 0.9651], ["O", 0.334, 0.1958, 0.9661], ["O", 0.3676, 0.1807, 0.6112], ["O", 0.5087, 0.1278, 0.8585], ["O", 0.8492, 0.2127, 0.613], ["O", 0.3806, 0.402, 0.8277], ["Y", 0.1769, 0.5097, 0.939], ["O", 0.9914, 0.0902, 0.6835], ["B", 0.5646, 0.3915, 0.6727], ["O", 0.4686, 0.8329, 0.7207], ["B", 0.3522, 0.7603, 0.8356], ["O", 0.4074, 0.7556, 0.7674], ["B", 0.9792, 0.6052, 0.8938], ["O", 0.9509, 0.0455, 0.8268], ["O", 0.9949, 0.8039, 0.9239], ["B", 0.1032, 0.3822, 0.7293], ["Y", 0.8266, 0.3783, 0.9277], ["O", 0.2672, 0.209, 0.7659], ["O", 0.5556, 0.1339, 0.7019], ["O", 0.5849, 0.1913, 0.9241], ["O", 0.0067, 0.5677, 0.7003], ["B", 0.7535, 0.3522, 0.7674], ["B", 0.919, 0.3442, 0.6269], ["O", 0.9207, 0.9045, 0.8686], ["B", 0.1237, 0.6119, 0.8097], ["O", 0.6357, 0.806, 0.7501], ["B", 0.6862, 0.8188, 0.6407], ["O", 0.2032, 0.3365, 0.9648], ["O", 0.0239, 0.3114, 0.8636], ["Y", 0.5142, 0.9392, 0.6753], ["O", 0.4668, 0.7365, 0.8383], ["O", 0.56, 0.5108, 0.8674], ["O", 0.67, 0.8362, 0.612], ["O", 0.9646, 0.005, 0.967], ["O", 0.9505, 0.2895, 0.913], ["O", 0.3126, 0.4953, 0.6524], ["B", 0.0425, 0.3231, 0.8909], ["O", 0.8526, 0.6964, 0.6114], ["B", 0.438, 0.0765, 0.7184], ["B", 0.0432, 0.5816, 0.7311], ["Y", 0.7936, 0.3071, 0.6975], ["O", 0.0579, 0.5756, 0.9117], ["O", 0.5082, 0.0401, 0.9656], ["O", 0.3225, 0.9356, 0.7093]]}, "definitions": "The barrier for holes is the channel's valence edge less the insulator's, and that for electrons is the insulator's conduction edge less the channel's. By our own rule, the glass's valence edge passes over one filled level for every 20 anions, which in oxides usually puts it 0.2 to 0.7 eV under the highest, and with nitrogen can put it further. Its conduction edge passes over up to as many empty levels that are spread over fewer than ten atoms.", "run_times": ["r²SCAN and HSE06 on the channel's crystal (8 atoms): 8 s on 16 vCPUs (Intel Xeon).", "melt, quench and vibrations of the glass with PET-MAD, 6 runs (125 atoms): 1,165 to 4,901 s each on 4 vCPUs (AMD EPYC, Intel Xeon).", "r²SCAN relaxation of the glass in the DFT code, 6 runs (125 atoms): 415 to 744 s each on 16 vCPUs (AMD EPYC, Intel Xeon).", "levels of the glass in the DFT code, once with HSE06 and twice with dielectric-dependent PBE0, 6 runs (125 atoms): 225 to 675 s each on 16 vCPUs (AMD EPYC, Intel Xeon).", "melt and quench of the insulator on the channel with PET-MAD, 10 runs (295 atoms): 1,354 to 3,001 s each on 16 vCPUs (AMD EPYC, Intel Xeon).", "r²SCAN relaxation of the stack in the DFT code, 10 runs (391 atoms): 212 to 540 s each on 16 vCPUs (Intel Xeon)."]}